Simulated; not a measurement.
{"formula": "BaCuVTe3", "space_group": "Cmcm", "property": "electric field gradients and quadrupole couplings", "method": {"name": "r²SCAN+rVV10", "program": "dft", "known_error": "In our tests on 74 crystals, none a known magnet or with a U, 83 quadrupole couplings lay typically 10% from the measured ones, but small ones can be far off, and in four salts with nearly degenerate d orbitals Fe's Mössbauer splittings were mostly 1.6 to 3 times too large."}, "notes": ["The gradients are for atoms at rest. Vzz is the tensor's principal value of largest size. A coupling is the size of eQVzz/h, for the isotope's tabulated quadrupole moment Q (Stone, IAEA, INDC(NDS)-0833, 2021). A site's number counts its element's sites in the structure's order.", "Spin–orbit coupling is left out, which can move the gradients at and beside Te. In our tests it moved some heavy elements' by next to nothing, and Bi's in Bi₂Se₃ by over half.", "The gradients are those of the magnetic state, whose order, uneven filling of the orbitals or slight distortion can give a site a gradient or an asymmetry that the structure's symmetry forbids. Where it makes a site's atoms differ, the largest is given. An NQR line leaves out the hyperfine field of that order, which would split it.", "The remaining notes are on the crystal's structure and ground state.", "r²SCAN+rVV10 can give a metal moments that are too large, or that the real one lacks, and can choose the wrong order."], "caution": "Some of these results are doubtful; see the notes after them.", "structure": {"cell": {"a": 4.237, "b": 14.623, "c": 10.658}, "sites": [["Ba", "4c", 0, 0.2422, 0.25], ["Cu", "4c", 0, 0.5342, 0.25], ["V", "4a", 0, 0, 0], ["Te", "4c", 0, 0.933, 0.25], ["Te", "8f", 0, 0.3732, 0.545]], "relaxed_in": "r²SCAN+rVV10", "starting_structure": "a calculated one from the Open Quantum Materials Database"}, "values": {"sites": {"Ba": {"Vzz_1e21_V_per_m2": -0.22, "asymmetry": 0.45, "isotope": "137Ba", "quadrupole_coupling_size_MHz": 1.26, "highest_NQR_line_MHz": 0.653}, "Cu": {"Vzz_1e21_V_per_m2": -1.44, "asymmetry": 0.92, "Vzz_axis": "along c", "isotope": "63Cu", "quadrupole_coupling_size_MHz": 7.64, "highest_NQR_line_MHz": 4.32}, "V": {"Vzz_1e21_V_per_m2": -4.0, "asymmetry": 0.37, "isotope": "51V", "quadrupole_coupling_size_MHz": 5.03, "highest_NQR_line_MHz": 1.06}, "Te1": {"Vzz_1e21_V_per_m2": -10.8, "asymmetry": 0.63}, "Te2": {"Vzz_1e21_V_per_m2": -8.44, "asymmetry": 0.6}}}, "ground_state": {"method": "r²SCAN+rVV10", "program": "dft", "energy_above_hull_meV_per_atom": 54, "magnetic_order": "ferromagnetic", "kind_of_order_is_decided_in_this_method": false}, "notes_on_the_results": {"notes": ["By Löwdin's projections, Cu's d orbitals hold 9.79 electrons, and dxy + dx²−y² − (dxz + dyz)/2 − dz² is −0.01, with z along the axis of Vzz. These counts move charge from anions to cations, so they compare only between sites with like neighbours, and to about 0.03 electron. A positive imbalance makes Vzz more positive, but uneven p orbitals, which aren't counted, often outweigh it.", "At Ba, V, Te1 and Te2, a coarser mesh of k-points may change the gradient by up to a quarter, or by 0.04 × 10²¹ V/m² where it is small.", "Where the asymmetry is near 1, Vzz's sign and axis say little.", "The remaining notes are on the crystal's structure and ground state.", "The magnetic order is undecided, since the lowest states are too close to rank with confidence."]}, "run_times": {"this_property": ["r²SCAN+rVV10 single point with electric field gradients, 2 runs (12 atoms, spin-polarised): 64 s (288 k-points) and 3.0 min (600 k-points) on 16 vCPUs (Intel Xeon).", "r²SCAN+rVV10 single point (12 atoms, 288 k-points, spin-polarised): 2.2 min on 16 vCPUs (Intel Xeon).", "Together these used 1.7 vCPU-hours."]}}